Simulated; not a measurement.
{"formula": "Y6MnGe2S14", "space_group": "P3", "property": "electric field gradients and quadrupole couplings", "method": {"name": "r²SCAN", "program": "dft", "known_error": "In our tests on 74 crystals, none a known magnet or with a U, 83 quadrupole couplings lay typically 10% from the measured ones, but small ones can be far off, and in four salts with nearly degenerate d orbitals Fe's Mössbauer splittings were mostly 1.6 to 3 times too large."}, "notes": ["The gradients are for atoms at rest. Vzz is the tensor's principal value of largest size. A coupling is the size of eQVzz/h, for the isotope's tabulated quadrupole moment Q (Stone, IAEA, INDC(NDS)-0833, 2021). A site's number counts its element's sites in the structure's order.", "The gradients are those of the magnetic state, whose order, uneven filling of the orbitals or slight distortion can give a site a gradient or an asymmetry that the structure's symmetry forbids. Where it makes a site's atoms differ, the largest is given. An NQR line leaves out the hyperfine field of that order, which would split it.", "The remaining notes are on the crystal's structure and ground state.", "r²SCAN can choose the wrong magnetic order, or give one to a crystal that really has none."], "caution": "Some of these results are doubtful; see the notes after them.", "values": {"sites": {"Y1": {"Vzz_1e21_V_per_m2": -5.47, "asymmetry": 0.53}, "Y2": {"Vzz_1e21_V_per_m2": -6.26, "asymmetry": 0.44}, "Mn": {"Vzz_1e21_V_per_m2": -0.31, "asymmetry": 0.0, "Vzz_axis": "along c", "isotope": "55Mn", "quadrupole_coupling_size_MHz": 2.46, "highest_NQR_line_MHz": 0.738}, "Ge1": {"Vzz_1e21_V_per_m2": -1.43, "asymmetry": 0.0, "isotope": "73Ge", "quadrupole_coupling_size_MHz": 6.79, "highest_NQR_line_MHz": 1.13}, "Ge2": {"Vzz_1e21_V_per_m2": -1.99, "asymmetry": 0.0, "isotope": "73Ge", "quadrupole_coupling_size_MHz": 9.42, "highest_NQR_line_MHz": 1.57}, "S1": {"Vzz_1e21_V_per_m2": 13.6, "asymmetry": 0.0, "isotope": "33S", "quadrupole_coupling_size_MHz": 22.9, "highest_NQR_line_MHz": 11.4}, "S2": {"Vzz_1e21_V_per_m2": 14.1, "asymmetry": 0.0, "isotope": "33S", "quadrupole_coupling_size_MHz": 23.7, "highest_NQR_line_MHz": 11.8}, "S3": {"Vzz_1e21_V_per_m2": -3.39, "asymmetry": 0.95, "isotope": "33S", "quadrupole_coupling_size_MHz": 5.7, "highest_NQR_line_MHz": 3.25}, "S4": {"Vzz_1e21_V_per_m2": 13.0, "asymmetry": 0.09, "isotope": "33S", "quadrupole_coupling_size_MHz": 21.9, "highest_NQR_line_MHz": 11.0}, "S5": {"Vzz_1e21_V_per_m2": -2.27, "asymmetry": 0.8, "isotope": "33S", "quadrupole_coupling_size_MHz": 3.81, "highest_NQR_line_MHz": 2.1}, "S6": {"Vzz_1e21_V_per_m2": 13.1, "asymmetry": 0.11, "isotope": "33S", "quadrupole_coupling_size_MHz": 22.0, "highest_NQR_line_MHz": 11.0}}}, "structure": {"cell": {"a": 9.789, "c": 5.872}, "sites": [["Y", "3d", 0.1392, 0.358, 0], ["Y", "3d", 0.3607, 0.2219, 0.4924], ["Mn", "1a", 0, 0, 0.6972], ["Ge", "1b", "1/3", "2/3", 0.5789], ["Ge", "1c", "2/3", "1/3", 0.0695], ["S", "1b", "1/3", "2/3", 0.205], ["S", "1c", "2/3", "1/3", 0.6966], ["S", "3d", 0.0993, 0.251, 0.4477], ["S", "3d", 0.0973, 0.5751, 0.7371], ["S", "3d", 0.2501, 0.1492, 0.93], ["S", "3d", 0.521, 0.0976, 0.229]], "relaxed_in": "r²SCAN", "starting_structure": "a guess, made by putting other elements into another crystal's structure, and relaxing or resizing it with learned potentials"}, "ground_state": {"method": "r²SCAN", "program": "dft", "energy_above_hull_meV_per_atom": 0, "magnetic_order": "antiferromagnetic"}, "notes_on_the_results": {"notes": ["By Löwdin's projections, Mn's d orbitals hold 5.38 electrons, and dxy + dx²−y² − (dxz + dyz)/2 − dz² is −0.02, with z along the axis of Vzz. These counts move charge from anions to cations, so they compare only between sites with like neighbours, and to about 0.03 electron. A positive imbalance makes Vzz more positive, but uneven p orbitals, which aren't counted, often outweigh it.", "Where the asymmetry is near 1, Vzz's sign and axis say little.", "The remaining notes are on the crystal's structure and ground state.", "Without a U, the gap in r²SCAN of a compound with moments on an open d shell can be several times too narrow."]}, "run_times": {"this_property": ["r²SCAN single point with electric field gradients (46 atoms, 4×4×4 k-mesh, spin-polarised): 2.0 min on 16 vCPUs (AMD EPYC).", "r²SCAN single point (46 atoms, 4×4×4 k-mesh, spin-polarised): 1.7 min on 16 vCPUs (AMD EPYC).", "Together these used 59 vCPU-minutes."]}}